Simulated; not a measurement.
{"formula": "LiSn2As2", "space_group": "R-3m", "property": "relaxed structure and ground state", "method": {"name": "revPBE", "program": "dft", "in_general": "The crystal is relaxed with density functional theory in a plane-wave PAW code, using revPBE, a GGA functional, with spin. DFT starts from a learned potential's guess (PET-MAD or PET-OMat) where that lies near the starting structure, and from the starting structure too where the guess goes far. A few collinear magnetic orders are tried wherever a moment survives, and the relaxation keeps the starting symmetry unless such an order lowers it. All this is at 0 K, for perfectly ordered crystals, without zero-point energy, spin–orbit coupling, a Hubbard U or long-range dispersion forces.", "caveats": ["The real crystal has Sn in place of some of this Li. This is the ideal LiSn₂As₂."]}, "values": {"volume_Å3_per_atom": 24.92, "density_g_per_cm3": 5.25, "formation_energy_eV_per_atom": -0.22, "band_gap_eV": 0.0, "magnetic_order": "none"}, "structure": {"cell": {"a": 4.07, "c": 26.051}, "sites": [["Li", "3a", 0, 0, 0], ["Sn", "6c", 0, 0, 0.2153], ["As", "6c", 0, 0, 0.3973]], "relaxed_in": "revPBE", "starting_structure": "a calculated one, made by putting other elements into a structure from the Materials Project or the Crystallography Open Database and relaxing it with the learned potential PET-OMat", "before_relaxation": {"space_group": "R-3m", "cell": {"a": 4.015, "c": 26.041}, "sites": [["Li", "3a", 0, 0, 0], ["Sn", "6c", 0, 0, 0.2144], ["As", "6c", 0, 0, 0.3977]]}}, "notes_on_the_results": {"notes": ["Relaxed LiSn₂As₂: space group R-3m, 5 atoms in the primitive cell, 24.92 Å³ per atom, 5.25 g/cm³", "Neighbours: Li has 6 As at 2.88 Å [LiAs₆ octahedron]. Sn has 3 As at 2.74 Å and 3 Sn at 3.46 Å. As has 3 Sn at 2.74 Å and 3 Li at 2.88 Å. The shortest Li–Sn distance is 3.87 Å.", "The strongest bonds, judged by their lengths, form layers, and the shortest contact between those is Sn–Sn at 3.46 Å.", "Formation energy: −0.220 eV per atom, from bcc Li (space group Im-3m), grey Sn (space group Fd-3m) and grey As (space group R-3m).", "Magnetism: no moments survive from a start with parallel spins.", "Band gap (revPBE): none, so it is a metal. The density of states at the Fermi level, averaged over about 0.1 eV, is 0.34 per eV per atom."]}, "run_times": {"this_calculation": ["The learned potential PET-MAD, first guess at the structure, which DFT may not use (5 atoms): 10 s on 4 vCPUs (Intel Xeon).", "revPBE single point, 3 runs (5 atoms): from 4 s (100 k-points, spin-polarised) to 5 s (338 k-points, spin-polarised, light settings) on 4 vCPUs (AMD EPYC), summing to 13 s.", "revPBE relaxation, 2 runs (5 atoms, 7 steps): 10 s (392 k-points) and 25 s (800 k-points) on 4 vCPUs.", "revPBE single point with band energies (5 atoms, 432 k-points, bands at 213 k-points): 9 s on 4 vCPUs (AMD EPYC).", "Together these used 4.5 vCPU-minutes."]}}